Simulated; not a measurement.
{"formula": "NbMoMn4", "space_group": "F-43m", "property": "Bader charges", "method": {"name": "r²SCAN, with Bader's analysis of the density", "program": "our DFT code", "known_error": "In our tests on over 100 crystals, our DFT code's and VASP's mean charges of an element differed by 0.01 e in the median, and by about 0.3 e at most, in perchlorates, where our DFT code's match a calculation with all the electrons."}, "notes": ["A Bader charge is not an oxidation state: in a salt it's usually smaller, and in an alloy it also counts how the atoms share the space.", "Our own script averages the atoms' charges, and gives any maximum of the density on a bond between two like atoms of a non-metal or metalloid to those atoms.", "Electrons between the atoms, as in an electride, count as an atom's unless the density has a maximum there.", "The remaining notes are on the crystal's structure and ground state.", "r²SCAN can give a metal moments that are too large, or that the real one lacks, and can choose the wrong order."], "caution": "The crystal's structure or ground state is in some doubt; see the notes after the results.", "structure": {"cell": {"a": 6.993}, "sites": [["Nb", "4a", 0, 0, 0], ["Mo", "4c", 0.25, 0.25, 0.25], ["Mn", "16e", 0.6249, 0.6249, 0.6249]], "relaxed_in": "r²SCAN", "starting_structure": "a calculated one from the Alexandria database"}, "values": {"mean_charges_e": {"Nb": 0.8, "Mo": -0.11, "Mn": -0.17}, "mean_basin_volumes_Å3": {"Nb": 15.5, "Mo": 18.1, "Mn": 13.0}}, "ground_state": {"method": "r²SCAN", "program": "our DFT code", "energy_above_hull_meV_per_atom": 101, "magnetic_order": "antiferromagnetic"}, "notes_on_the_results": {"notes": ["The remaining notes are on the crystal's structure and ground state.", "In its magnetic order, a distortion strains the crystal by up to 0.4% and shifts atoms by up to 0.06 Å, which is averaged out in the structure that is given."]}, "run_times": {"this_property": ["Our DFT code, r²SCAN single point with Bader charges (12 atoms, 500 k-points, spin-polarised): 45 s on 16 vCPUs (AMD EPYC)."]}}